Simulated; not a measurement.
{"formula": "TiBe", "space_group": "Pm-3m", "property": "optical response and colour of a metal", "method": {"name": "r²SCAN", "program": "dft", "known_error": "In our tests on 21 metals, its reflectance near 633 nm missed the measured one by 4 percentage points in the median, but by 19 to 28 in copper, TiN and AuAl₂, and in an earlier test by 38 in VN."}, "notes": ["The spectrum is that of independent particles, without local fields or spin–orbit coupling. The free electrons' damping isn't calculated, but taken as 0.1 eV. The transitions between bands are smeared by 0.1 eV, and their lifetimes, which would smooth peaks and dips, are left out.", "A reflectance is a flat surface's at normal incidence, and the colour is that of its mirror reflection in daylight. They and ε are means over polarisations. The film is free-standing and has that mean ε, and the sunlight is AM1.5G. The sphere is far smaller than the wavelength, and a value for a range is a mean over photon energy. The dip is the lowest clear local minimum from 390 to 750 nm, and its place is only rough.", "The lowest plasmon is taken as the first energy at which ε₁ rises through zero with an ε₂ under 2, or under 5 if that zero is sharp. The strongest peak of energy loss can lie far higher."], "values": {"unscreened_plasma_energy_of_free_electrons_eV": 2.43, "lowest_plasmon_eV": 5.56, "interband_onset_eV": null, "reflectance_percent": {"450 nm": 57, "550 nm": 58, "633 nm": 55, "650 nm": 54}, "permittivity_at_633_nm": {"ε1": 11, "ε2": 29}, "dip_in_reflectance": {"wavelength_nm": 700, "reflectance_percent": 52}, "interband_ε2": {"0.5 eV": 44, "0.75 eV": 37, "1 eV": 30, "1.25 eV": 25, "1.5 eV": 25, "2 eV": 30, "3 eV": 20, "5 eV": 5.4}, "colour_CIELAB": {"L*": 81, "a*": -1, "b*": 1, "C*": 1}, "sunlight_absorbed_by_an_opaque_piece_percent": 44, "daylight_through_a_10_nm_film_percent": 15, "absorption_of_a_small_sphere_in_water_um2_per_um3": {"400 to 700 nm": 11, "700 to 1350 nm": 4.2}, "mean_interband_ε2_from_800_to_2500_nm": 31}, "structure": {"cell": {"a": 2.928}, "sites": [["Ti", "1a", 0, 0, 0], ["Be", "1b", 0.5, 0.5, 0.5]], "relaxed_in": "r²SCAN", "starting_structure": "a calculated one from the Materials Project"}, "ground_state": {"method": "r²SCAN", "program": "dft", "energy_above_hull_meV_per_atom": 27, "magnetic_order": "none"}, "notes_on_the_results": {"notes": ["The mean ε₁ first rises through zero at 0.32 eV, but with an ε₂ of 68 that is too damped to count as a plasmon. The lowest zero that is sharp, or has little loss, is the plasmon at 5.56 eV.", "Up to 8 eV, the mean ε₂ of the transitions between bands has local peaks of 31 at 2.1 eV and 9.2 at 6.3 eV. It is already over 1 at 0.3 eV, the lowest energy that is looked at, so no onset is given. A clear window, in which it stays under 1 just above the plasmon, is looked for only where the plasmon lies under 5 eV.", "The absorption of a small sphere of it in water has no strong, clear peak between 0.5 and 5 eV, but rises to 98 μm² per μm³ by 5 eV. The sphere's plasmon needs ε₁ near −3.5 and a small ε₂."]}, "run_times": {"this_property": ["r²SCAN single point with independent-particle optics (2 atoms, 2,916 k-points, 14 empty bands): 12 s on 4 vCPUs (AMD EPYC)."]}}